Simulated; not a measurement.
{"formula": "Rb2NpI6", "space_group": "R-3", "property": "magnetic ground state among collinear orders", "method": {"name": "r²SCAN+rVV10", "program": "dft", "known_error": "On compounds of Ce, Yb and the actinides in our tests, it told rightly whether a magnet has a net moment or is an antiferromagnet in 29 of 41, and gave moments to 30 of 43 that have no magnetic order."}, "notes": ["The moments are spins alone, and a site's is that within a sphere whose radius is about 0.4 of its atom's shortest bond.", "The values with spin–orbit coupling rest on a further run, with no atom moved and the spins started along c. All the others leave it out. A small change in an actinide's spin doesn't show that the coupling matters little.", "A partly filled 5f shell has several states in r²SCAN, and a calculation can end in one that is up to 0.1 eV per atom above the lowest, with another gap and another ranking of the magnetic orders.", "The moments on neptunium are the spins alone, without the orbital moment, which opposes the spin and is usually as large or larger. The real moments on neptunium, and their order, may be quite different, or they may vanish.", "r²SCAN puts the filled 5f levels of neptunium too high and the empty ones too low, so the real gap may be much wider than r²SCAN's, as it was by 1.5 to 2 eV in our tests of three dioxides.", "With spin–orbit coupling a gap in r²SCAN+rVV10 is usually too narrow, so it needn't be nearer the real one than the gap without."], "caution": "Some of these results are doubtful; see the notes after them.", "structure": {"cell": {"a": 8.354, "c": 19.817}, "sites": [["Rb", "6c", 0, 0, 0.2553], ["Np", "3a", 0, 0, 0], ["I", "18f", 0.1087, 0.3336, 0.0855]], "relaxed_in": "r²SCAN+rVV10", "starting_structure": "a calculated one, made by putting other elements into a structure from the Materials Project or the Crystallography Open Database and relaxing it with the learned potential PET-OMat"}, "values": {"magnetic_order": "antiferromagnetic", "kind_of_order_is_decided_in_this_method": true, "net_moment_μB_per_formula_unit": 0.0, "site_moments_μB": {"Np": [3.15, -3.15], "I": [0.04, -0.04]}, "with_spin_orbit": {"sizes_of_spin_moments_μB": {"Np": 2.99}}, "without_it_on_the_same_k_points": {"sizes_of_spin_moments_μB": {"Np": 3.15}}}, "ground_state": {"method": "r²SCAN+rVV10", "program": "dft", "energy_above_hull_meV_per_atom": 9}, "notes_on_the_results": {"notes": ["By their coarse meshes of k-points, the list's energies can be several meV off.", "The crystal's relaxation moved far from the starting structure.", "The crystal's strongest bonds, judged by their lengths, formed layers before its relaxation, and now form a three-dimensional network.", "The crystal lies 9 meV per atom above another structure of this formula, one from Alexandria in space group P2_1/c.", "Spins are opposed in 2/3 of the Np–Np pairs at 8.18 Å and in 2/3 at 8.35 Å. The spins form alternating (012) layers, 5.8 Å apart. With its spins parallel, the net moment is 3.00 μB per formula unit, which counts the spin outside the spheres too.", "This is the lowest state found from eight collinear starts. The list's distances and energies, per Np, are from rougher runs with fewer k-points, on the structure relaxed from parallel spins. With the full k-points, and relaxed only where that promised a gain, this state lies 1.6 meV per Np below parallel spins. Relaxing this order promised next to no gain, so its structure is the one to which the parallel start relaxed. In the list, the state at +412 is a metal.", "The ground state's band edges weren't searched for again with spin–orbit coupling, so its gap with that may be too wide."]}}